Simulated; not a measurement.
{"formula": "Zn2Sn2SbP3", "space_group": "C2", "property": "phonon spectrum", "method": {"name": "harmonic phonons by finite displacements in r²SCAN+rVV10", "program": "The DFT code for the forces and phonopy 4.13 for the interpolation, with our own scripts for the force constants and sums", "known_error": "In our tests of r²SCAN on insulators without moments, the highest optical frequency at Γ, without any longitudinal shift, was typically 1.3% from the measured one (91 crystals) and the entropy at 298 K 1.2% (62), with nine in ten within about 6 and 4%, but one soft polar mode was 30% too low."}, "notes": ["The force constants are from frozen waves at 6 distinct wavevectors, on a superlattice that is at least 11 Å across.", "The LO–TO splitting is from Born charges and ε∞ found by perturbation theory with r²SCAN.", "The optical frequencies at Γ are without the shift of the longitudinal modes.", "The sums over the modes are given whether or not the crystal survives to each temperature, and leave out anharmonicity and thermal expansion.", "An instability between the calculated wavevectors could be missed, as could a weak one to a uniform strain.", "The Debye temperature is that of a Debye spectrum with the same mean frequency, and can lie far from the usual one, which rests on the sound waves.", "The dispersion's lines are in the reciprocal axes of the conventional cell, and run from Γ up to the wave that doubles the primitive cell. A point with * is interpolated, which is least sure for the lowest branches, and can make a real mode imaginary. At ζ = 0 the longitudinal modes have their shift for that direction.", "Wavevectors q are in the reciprocal axes of the conventional cell.", "The values leave out spin–orbit coupling.", "The remaining notes are on the crystal's structure and ground state.", "Without spin–orbit coupling, a narrow gap in r²SCAN+rVV10 of a compound of Sb, Te, Hg or Tl can be too wide as well as too narrow."], "structure": {"cell": {"a": 12.957, "b": 5.784, "c": 5.799, "beta": 116.56}, "sites": [["Zn", "4c", 0.1353, 0, 0.8619], ["Sn", "4c", 0.1284, 0.5349, 0.3912], ["Sb", "2a", 0, 0.2332, 0], ["P", "2b", 0, 0.7947, 0.5], ["P", "4c", 0.25, 0.2703, 0.7678]], "relaxed_in": "r²SCAN+rVV10", "starting_structure": "a calculated one from the Open Quantum Materials Database"}, "values": {"has_imaginary_modes": false, "highest_frequency_cm-1": 347, "optical_frequencies_at_gamma_cm-1": [69, 71, 92, 96, 97, 107, 165, 170, 194, 194, 196, 197, 298, 301, 305, 311, 314, 315, 332, 337, 339], "highest_longitudinal_frequency_at_gamma_cm-1": 347, "frequencies_at_zone_boundary_cm-1": {"q = (1/2, 1/2, 1/2)": [51, 52, 55, 59, 65, 73, 94, 97, 145, 151, 174, 180, 198, 200, 202, 299, 307, 310, 314, 316, 320, 323, 334, 343], "q = (1, 0, 0)": [54, 57, 63, 69, 70, 77, 79, 79, 123, 133, 182, 192, 196, 205, 205, 304, 311, 313, 316, 317, 320, 323, 331, 342], "q = (1, 0, 1/2)": [58, 68, 72, 74, 85, 86, 100, 106, 117, 143, 159, 168, 195, 198, 204, 288, 304, 312, 314, 316, 328, 337, 338, 340], "q = (1/2, 1/2, 0)": [60, 65, 72, 78, 82, 86, 100, 105, 125, 137, 161, 168, 193, 197, 203, 295, 297, 309, 315, 318, 330, 335, 338, 342], "q = (0, 0, 1/2)": [63, 63, 72, 79, 80, 87, 102, 103, 127, 137, 163, 166, 192, 196, 205, 292, 304, 307, 313, 317, 332, 332, 337, 344]}, "dispersion_cm-1": {"(ζ, 0, 0)": {"ζ = 0": [0, 0, 0, 69, 71, 92, 96, 98, 107, 165, 170, 194, 194, 196, 200, 298, 301, 305, 311, 315, 324, 336, 337, 345], "ζ = 1/4*": [16, 19, 33, 70, 71, 89, 93, 96, 102, 169, 174, 187, 194, 196, 204, 299, 303, 305, 311, 315, 325, 335, 336, 345], "ζ = 1/2*": [34, 36, 62, 68, 71, 83, 88, 91, 92, 172, 176, 181, 195, 198, 206, 303, 304, 307, 312, 315, 326, 332, 333, 344], "ζ = 3/4*": [48, 50, 64, 70, 71, 79, 82, 84, 101, 152, 181, 189, 196, 202, 207, 304, 309, 310, 314, 315, 324, 327, 331, 342], "ζ = 1": [54, 57, 63, 69, 70, 77, 79, 79, 123, 133, 182, 192, 196, 205, 205, 304, 311, 313, 316, 317, 320, 323, 331, 342]}, "(0, ζ, 0)": {"ζ = 0": [0, 0, 0, 69, 71, 92, 96, 97, 107, 165, 170, 194, 194, 197, 197, 298, 302, 311, 312, 314, 324, 332, 339, 343], "ζ = 1/4*": [35, 44, 57, 74, 82, 85, 91, 98, 108, 160, 167, 186, 194, 196, 198, 296, 300, 308, 314, 316, 325, 336, 339, 342], "ζ = 1/2*": [60, 63, 69, 75, 86, 94, 94, 104, 123, 143, 155, 173, 191, 198, 203, 293, 300, 313, 315, 316, 327, 336, 338, 341], "ζ = 3/4*": [60, 64, 67, 74, 79, 81, 85, 90, 126, 138, 167, 183, 193, 203, 205, 298, 307, 313, 315, 317, 327, 328, 332, 342], "ζ = 1": [54, 57, 63, 69, 70, 77, 79, 79, 123, 133, 182, 192, 196, 205, 205, 304, 311, 313, 316, 317, 320, 323, 331, 342]}, "(0, 0, ζ)": {"ζ = 0": [0, 0, 0, 69, 71, 92, 96, 97, 107, 165, 170, 194, 196, 196, 197, 299, 301, 305, 312, 315, 328, 333, 337, 343], "ζ = 1/8*": [19, 27, 36, 72, 74, 90, 92, 98, 106, 165, 169, 190, 194, 197, 199, 296, 303, 305, 313, 315, 329, 334, 337, 343], "ζ = 1/4*": [39, 49, 64, 76, 80, 86, 91, 97, 105, 162, 168, 179, 193, 198, 201, 293, 303, 308, 314, 316, 329, 334, 338, 343], "ζ = 3/8*": [54, 62, 70, 76, 83, 88, 100, 104, 108, 151, 165, 169, 192, 197, 204, 292, 304, 308, 314, 316, 330, 332, 338, 344], "ζ = 1/2": [63, 63, 72, 79, 80, 87, 102, 103, 127, 137, 163, 166, 192, 196, 205, 292, 304, 307, 313, 317, 332, 332, 337, 344]}}, "density_of_states": {"bin_width_cm-1": 20, "percent_of_modes": [0, 1, 6, 13, 12, 3, 2, 4, 9, 8, 5, 0, 0, 0, 4, 17, 12, 4]}, "mean_frequency_cm-1": 195, "mean_frequency_by_element_cm-1": {"Zn": 147, "Sn": 135, "Sb": 133, "P": 287}, "debye_temperature_of_the_mean_frequency_K": 374, "widest_gap_cm-1": 81, "branch_groups": [{"branches": 15, "range_cm-1": [0, 207], "kinetic_energy_percent": {"Zn": 36, "Sn": 36, "Sb": 20}}, {"branches": 9, "range_cm-1": [288, 347], "kinetic_energy_percent": {"P": 86}}], "zero_point_energy_meV_per_atom": 36.3, "vibrational_free_energy_meV_per_atom": {"50 K": 36, "100 K": 32, "200 K": 13, "298 K": -16, "600 K": -145, "1000 K": -376}, "vibrational_entropy_J_per_K_mol_atoms": {"50 K": 4.2, "100 K": 11.4, "200 K": 23.6, "298 K": 32.3, "600 K": 48.9, "1000 K": 61.4}, "isochoric_heat_capacity_J_per_K_mol_atoms": {"50 K": 7.2, "100 K": 14.0, "200 K": 20.6, "298 K": 22.8, "600 K": 24.4, "1000 K": 24.7}, "isochoric_specific_heat_at_298_K_J_per_g_K": 0.313, "mean_on_site_force_constant_N_per_m": {"Zn": 105, "Sn": 175, "Sb": 159, "P": 163}, "rms_displacement_along_one_axis_at_298_K_Å": {"Zn": 0.108, "Sn": 0.095, "Sb": 0.096, "P": 0.094}, "rms_displacement_along_one_axis_at_0_K_Å": {"Zn": 0.048, "Sn": 0.038, "Sb": 0.038, "P": 0.049}, "rms_displacement_by_axis_at_298_K_Å": {"Zn": {"a": 0.107, "b": 0.109, "c": 0.108}, "Sn": {"a": 0.093, "b": 0.096, "c": 0.095}, "Sb": {"a": 0.095, "b": 0.095, "c": 0.097}, "P": {"a": 0.093, "b": 0.094, "c": 0.094}}}, "ground_state": {"method": "r²SCAN+rVV10", "program": "dft", "energy_above_hull_meV_per_atom": 32, "magnetic_order": "none"}, "notes_on_the_results": {"notes": ["The zone's boundary is listed only where a wave doubles the cell. The softest mode there has 44% of its kinetic energy on Sn, 38% on Sb and 11% on Zn. Sb moves furthest."]}, "run_times": {"this_property": ["r²SCAN+rVV10 single point, 114 runs: from 11 s (8 atoms, 256 k-points) to 37 s (16 atoms, 128 k-points) on 16 vCPUs (AMD EPYC), summing to 45 min.", "r²SCAN DFPT permittivity and Born charges with their ground state (8 atoms, 200 k-points, further k-points of its own for the field's response): 2.5 min on 16 vCPUs (AMD EPYC).", "phonopy, phonon spectrum and thermal properties from given force constants (8 atoms): 3 s on 4 vCPUs (AMD EPYC).", "phonopy, phonon density of states from given force constants (8 atoms): 3 s on 4 vCPUs (AMD EPYC).", "phonopy, phonon dispersion from given force constants (8 atoms): 2 s on 4 vCPUs (AMD EPYC).", "Together these used 13 vCPU-hours."]}}